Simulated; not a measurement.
{"formula": "MnFePt14", "space_group": "Amm2", "property": "relaxed structure and formation energy", "method": {"name": "r²SCAN", "program": "dft", "known_error": "On magnetic metals in our tests, it missed measured formation enthalpies by 0.08 eV per atom and volumes by 2% on average. Its competing phases and elements may have used any of our builds. Put on one zero, their energies agreed within 0.13 meV per atom in nine of ten, but about one magnetic run in fifty ended in another state."}, "notes": ["A learned potential took the relaxation's first steps, and DFT finished it. No distortion of lower symmetry was looked for, except any that an order of spins or orbitals brings, so the crystal may be unstable against one.", "The values with spin–orbit coupling rest on a further run, with no atom moved and the spins started along c. All the others leave it out.", "The hull is built from a list of measured and predicted phases of these elements, in the same method. Most of those were relaxed by a learned potential and then loosely by DFT, which in a few left the potential's cell as it was.", "In our tests the cohesive energies of 22 transition metals missed by 0.4 eV per atom on average, and a compound carries its elements' errors in proportion.", "The states at the Fermi level are averaged over about 0.1 eV.", "A label such as Pt1 counts that element's sites, in the structure's order.", "The formation energy is relative to antiferromagnetic δ-Mn (lower in r²SCAN than its usual form), ferromagnetic bcc Fe and fcc Pt.", "Our list of phases has no other structure of this formula, so none was compared.", "r²SCAN puts the magnetic metals Cr, Fe and Co too low in energy beside many of their compounds, so one that has been made can seem unstable, most of all where that element is among its competing phases. In our tests, the formation energies of CoSb, Co₂P, Zr₂Co, HfCo₂, FeGe, FeSi and Cr₃Si lay about 0.1 to 0.2 eV per atom above measured ones, but those of Pt's alloys with Cr or Fe (CrPt₃, FePt, FePt₃ and Fe₃Pt) lay about as far below.", "r²SCAN can give a metal moments that are too large, or that the real one lacks, and can choose the wrong order."], "structure": {"cell": {"a": 9.179, "b": 5.532, "c": 9.523}, "sites": [["Mn", "2a", 0, 0, 0], ["Fe", "2a", 0, 0, 0.4985], ["Pt", "2b", 0.5, 0, 0.1561], ["Pt", "2b", 0.5, 0, 0.6568], ["Pt", "4c", 0.2443, 0, 0.3309], ["Pt", "4c", 0.2464, 0, 0.8306], ["Pt", "4d", 0, 0.2503, 0.2527], ["Pt", "4e", 0.5, 0.2497, 0.4067], ["Pt", "8f", 0.2382, 0.2489, 0.5784]], "relaxed_in": "r²SCAN", "before_relaxation": {"source": "a calculated one from the Alexandria database", "space_group": "Amm2", "cell": {"a": 9.208, "b": 5.587, "c": 9.621}, "sites": [["Mn", "2a", 0, 0, 0], ["Fe", "2a", 0, 0, 0.4983], ["Pt", "2b", 0.5, 0, 0.1621], ["Pt", "2b", 0.5, 0, 0.6619], ["Pt", "4c", 0.2444, 0, 0.3342], ["Pt", "4c", 0.246, 0, 0.8338], ["Pt", "4d", 0, 0.25, 0.254], ["Pt", "4e", 0.5, 0.2499, 0.4125], ["Pt", "8f", 0.2383, 0.2491, 0.5811]]}}, "values": {"formation_energy_eV_per_atom": -0.15, "energy_above_hull_meV_per_atom": 79, "cohesive_energy_eV_per_atom": 5.61, "band_gap_eV": 0.0, "states_at_fermi_level_per_eV_per_atom": 1.22, "unenhanced_sommerfeld_coefficient_mJ_per_K2_per_mol_of_atoms": 2.88, "density_g_per_cm3": 19.52, "volume_Å3_per_atom": 15.11, "magnetic_order": "antiferromagnetic", "kind_of_order_is_decided_in_this_method": true, "net_moment_μB_per_formula_unit": 0.0, "formation_energy_with_spin_orbit_eV_per_atom": -0.14, "band_gap_with_spin_orbit_eV": 0.0, "states_at_fermi_level_with_spin_orbit_per_eV_per_atom": 1.18, "dimensions_of_bonding": 3, "is_polar": true, "nearest_neighbours_Å": {"Fe–Pt": 2.69, "Mn–Pt": 2.7, "Pt–Pt": 2.73}, "neighbours": {"Mn": "10 Pt (4 at 2.70, 2 at 2.73 and 4 at 2.78 Å) and 2 Fe at 2.77 Å [anticuboctahedron]", "Fe": "10 Pt at 2.69 to 2.79 Å and 2 Mn at 2.77 Å [anticuboctahedron]", "Pt1, Pt2 and Pt6": "12 Pt at 2.75 to 2.91 Å [anticuboctahedron]", "Pt3": "11 Pt at 2.73 to 2.88 Å and 1 Fe at 2.75 Å [cuboctahedron]", "Pt4": "11 Pt at 2.74 to 2.86 Å and 1 Mn at 2.78 Å [cuboctahedron]", "Pt5": "2 Fe at 2.72 and 2.79 Å, 2 Mn at 2.73 and 2.78 Å and 8 Pt at 2.74 to 2.77 Å [anticuboctahedron]", "Pt7": "1 Fe at 2.69 Å, 1 Mn at 2.70 Å and 10 Pt at 2.73 to 2.91 Å [cuboctahedron]"}, "lowest_mixture_of_other_formulas": [{"formula": "FePt8", "space_group": "I4/mmm", "share_of_atoms": 0.562, "formation_energy_eV_per_atom": -0.168, "structure_is_from": "Alexandria"}, {"formula": "MnPt5", "space_group": "Cmmm", "share_of_atoms": 0.25, "formation_energy_eV_per_atom": -0.357, "structure_is_from": "Alexandria"}, {"formula": "MnPt8", "space_group": "I4/mmm", "share_of_atoms": 0.188, "formation_energy_eV_per_atom": -0.241, "structure_is_by_analogy": true}], "energy_above_that_mixture_meV_per_atom": 79}, "run_times": {"relaxation_and_ground_state": ["The learned potential PET-OMat, first guess at the structure, which DFT may not use (16 atoms): 11 s on 4 vCPUs (AMD EPYC).", "r²SCAN single point (16 atoms, 48 k-points, spin-polarised): 55 s on 4 vCPUs (Intel Xeon).", "r²SCAN single point, 17 runs (spin-polarised): from 27 s (16 atoms, 144 k-points, light settings) to 3.4 min (16 atoms, 960 k-points) on 16 vCPUs (Intel Xeon), summing to 23 min.", "r²SCAN relaxation, 4 runs (spin-polarised): from 86 s (16 atoms, 180 k-points, 5 steps) to 6.3 min (32 atoms, 480 k-points, 4 steps) on 16 vCPUs (Intel Xeon), summing to 14 min.", "r²SCAN single point with band energies (32 atoms, 480 k-points, bands at 96 k-points, spin-polarised): 6.0 min on 16 vCPUs (Intel Xeon).", "r²SCAN single point with density of states (32 atoms, 48 k-points, 384-point k-mesh for the density of states, spin-polarised): 2.2 min on 16 vCPUs (Intel Xeon).", "r²SCAN+SOC single point with density of states (32 atoms, 48 k-points, 384-point k-mesh for the density of states): 8.9 min on 16 vCPUs (Intel Xeon).", "Together these used 14 vCPU-hours."]}}